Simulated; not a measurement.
{"formula": "KC3O4N3", "space_group": "C2/m", "property": "point defect", "of": {"defect": "C vacancy", "site_is_one_of": [["C", "4g", 0, 0.4262, 0], ["C", "8j", 0.081, 0.3893, 0.8661]]}, "method": {"name": "r²SCAN supercell at one k-point, searched from several starting structures in PBEsol, corrected for its size, and set against HSE06's band edges", "program": "VASP 6.6.1, with our DFT code for the band edges and the permittivity, and pydefect 0.10.1 for the correction"}, "notes": ["Charges from +2 to −2 were calculated, in a supercell of 66 atoms whose images lie 9.7 Å apart. There, at one mean-value k-point, away from Γ, VASP relaxed 18 defect structures with PBEsol, and then, with r²SCAN, the best at each charge that the defect held. A relaxation stops, often at its first step in the second functional, once it is predicted to gain under 4 meV more in the first or 8 meV in the second, and that gain is counted. One that runs out of steps may have up to 50 meV left. The size correction (after Kumagai and Oba) uses a static permittivity of 4.1 to 9.9 by axis.", "Only the nearest neighbours are listed, so longer bonds may be left out.", "The remaining notes are on the crystal's structure and ground state.", "The gap in r²SCAN is typically 20 to 30% too narrow, by our tests."], "caution": "Some of these results are doubtful; see the notes after them.", "structure": {"cell": {"a": 11.751, "b": 9.658, "c": 5.267, "beta": 112.05}, "sites": [["K", "4i", 0.1654, 0, 0.3703], ["C", "4g", 0, 0.4262, 0], ["C", "8j", 0.081, 0.3893, 0.8661], ["O", "8j", 0.0534, 0.1553, 0.8117], ["O", "8j", 0.1917, 0.2518, 0.6901], ["N", "4i", 0.3708, 0, 0.2082], ["N", "8j", 0.1105, 0.2586, 0.7871]], "relaxed_in": "r²SCAN", "starting_structure": "a measured one from the Crystallography Open Database"}, "values": {"stable_charges": null, "transition_levels": null, "formation_energy_with_fermi_level_at_valence_band_top_eV": null, "formation_energy_with_fermi_level_in_mid_gap_eV": null}, "ground_state": {"method": "r²SCAN", "program": "our DFT code", "energy_above_hull_meV_per_atom": 700, "magnetic_order": "none"}, "notes_on_the_results": {"notes": ["The band edges are HSE06's, by our DFT code, 1.6 eV apart. Aligned by the mean electrostatic potential, HSE06's valence-band top lies 0.18 eV below r²SCAN's, and its conduction-band bottom 0.31 eV above r²SCAN's, whose gap is 1.12 eV with the supercell's settings. Unless it is said below, a deep level stays put while those edges move, so its depth changes by that edge's shift.", "The defect's levels aren't settled, since at a charge of +2 and −2 the whole cell rearranged. Started from the same rearrangement, the perfect supercell gains nothing that matters in PBEsol, so the rearrangement is the defect's own, and reaches too far for this cell.", "The study goes on without counting those runs of the defect, so none of the numbers below is settled. That leaves no calculated state at a charge of −2, though one there may be stable. It may lie far lower, so any formation energy below may be far too high, and any charge beyond those that were calculated is a guess. The states that are counted give no level in the gap.", "At a charge of 0, one O atom nearby moves 1.7 Å, and then has 1 N at 1.23 Å, while one other O atom moves 1.2 Å towards the site, and 3 atoms have between them formed 1 N–N bond of 1.39 Å and 1 C–N bond of 1.43 Å.", "Formation energy, not settled: 2.99 eV with the Fermi level in mid-gap (2.99 eV at the valence-band top and 2.99 eV at the conduction-band bottom), with a chemical potential, counted from the element at 0 K, of 0.00 eV for C, in equilibrium with elemental C. By these energies the crystal can't form from N₂ and O₂ at 1000 K and 1 bar (−1.03 eV for N and −1.10 eV for O), so, of the growths that its competing phases allow, the one that needs the least of those gases is taken, whether or not it is the best. These energies put the crystal 696 meV per atom above its competing phases of other formulas, so it is taken as level with them, which narrows the chemical potentials' range or fixes them.", "At a charge of +2, +1 and −2 at least one starting structure didn't settle, or rearranged the whole cell, and is left out. It didn't settle on every site, so a lower one may have been missed.", "These further numbers aren't settled. States at a charge of +2 and −2 aren't counted, since the whole cell rearranged. If they are counted, then by r²SCAN's own states, at +2, +1, 0 and −2, the uncounted state at a charge of +2 misses being stable by 0.73 eV, and the uncounted state at a charge of −2 misses being stable by 1.32 eV. A carrier in a wide orbital is counted from its band edge there, and moves with it from r²SCAN to HSE06. The energy of so spread an electron depends on the cell. At its one k-point, the perfect crystal's lowest empty level lies 0.12 eV above the conduction-band bottom. The energy of so spread a hole depends on the cell. At its one k-point, the perfect crystal's highest filled level lies 0.35 eV below the valence-band top."], "on_the_method": {"known_error": "This sort of defect wasn't checked systematically, but donors' levels deeper than 0.1 eV were 0.4 eV from measured ones on average, and anion vacancies' 0.6 eV; formation energies were 0.5 eV off for Schottky and Frenkel pairs, nearly all in halides, and a like calculation of neutral oxygen vacancies was 0.8 eV off."}}, "run_times": {"this_property": ["Our DFT code, r²SCAN single point (22 atoms, 36 k-points): 13 s on 4 vCPUs (Intel Xeon).", "Our DFT code, HSE06 single point with band energies (22 atoms, 75 k-points, bands at 4 k-points): 3.3 min on 16 vCPUs (AMD EPYC).", "Our DFT code, r²SCAN single point with band energies (22 atoms, 75 k-points, bands at 4 k-points): 16 s on 4 vCPUs (Intel Xeon).", "Our DFT code, r²SCAN DFPT Γ-point phonons, permittivity and Born charges with their ground state (22 atoms, 90 k-points, further k-points of its own for the field's response): 1.7 min on 16 vCPUs (AMD EPYC).", "pydefect, finite-size charge corrections, 18 runs: 2 to 3 s each on 4 vCPUs (AMD EPYC), summing to 44 s.", "Its runs, timed or not, include those on the perfect crystal, and any on an element, but not those behind its hull of competing phases."]}}